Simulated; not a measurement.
{"formula": "MgS2", "space_group": "Pa-3", "property": "dielectric response", "method": {"name": "r²SCAN perturbation theory, at 0 K", "program": "dft", "known_error": "In our tests against measurements, in r²SCAN, electronic permittivities of main-group and closed-shell compounds were typically 4% too high (65 crystals), and static ones under 20 were 4% off (85, mostly measured at room temperature)."}, "notes": ["The indices and the reflectance, at normal incidence, hold well below the gap and above the vibrations, and the polarisability is by Clausius and Mossotti's relation.", "Tensors have x along a and y in the plane of a and b, and a Born tensor is that of the atom at its site's listed position, with a row for each direction of the field.", "The listed frequencies are harmonic, at Γ and transverse, with each degenerate set given once. Stability away from Γ wasn't calculated.", "The remaining notes are on the crystal's structure and ground state.", "The gap in r²SCAN is typically 20 to 30% too narrow, by our tests."], "structure": {"cell": {"a": 6.108}, "sites": [["Mg", "4a", 0, 0, 0], ["S", "8c", 0.4011, 0.4011, 0.4011]], "relaxed_in": "r²SCAN", "starting_structure": "a calculated one from the Alexandria database"}, "values": {"static_permittivity": 8.56, "electronic_permittivity": 5.14, "ionic_permittivity": 3.42, "refractive_index": 2.27, "principal_refractive_indices": [2.267, 2.267, 2.267], "birefringence": 0.0, "reflectance_below_the_gap": 0.15, "electronic_polarisability_Å3_per_formula_unit": 7.88, "static_permittivity_tensor": [[8.56, 0, 0], [0, 8.56, 0], [0, 0, 8.56]], "electronic_permittivity_tensor": [[5.14, 0, 0], [0, 5.14, 0], [0, 0, 5.14]], "born_charges_e": [{"site": "Mg", "mean": 2.27, "tensor": [[2.27, 0.21, -0.2], [-0.2, 2.27, 0.21], [0.21, -0.2, 2.27]]}, {"site": "S", "mean": -1.13, "tensor": [[-1.13, 0.22, 0.17], [0.17, -1.13, 0.22], [0.22, 0.17, -1.13]]}], "infrared_active_frequencies_cm-1": [130, 178, 265, 275, 291], "permittivity_that_each_adds": [0.06, 0.1, 1.06, 0.65, 1.55], "other_optical_frequencies_cm-1": [126, 144, 232, 257, 262, 264, 283, 496, 499], "highest_polar_longitudinal_frequency_cm-1": 360}, "ground_state": {"method": "r²SCAN", "program": "dft", "energy_above_hull_meV_per_atom": 5, "magnetic_order": "none"}, "notes_on_the_results": {"notes": ["Of the 3.42 that the ions add to the mean permittivity, 1.55 comes from the vibration at 291 cm⁻¹ (kinetic energy 58% Mg and 42% S), 1.06 from that at 265 cm⁻¹ (73% Mg and 27% S) and 0.65 from that at 275 cm⁻¹ (69% Mg and 31% S). The polar vibrations' mean frequency, weighted by what each adds and taken over inverse squares, is 273 cm⁻¹. That leaves out those under 178 cm⁻¹, which together add only 0.06.", "The lowest optical vibration's kinetic energy is 62% S and 38% Mg, and the highest one's 100% S.", "The structure's symmetry forbids piezoelectricity."]}, "run_times": {"this_property": ["r²SCAN DFPT Γ-point phonons, permittivity and Born charges with their ground state (12 atoms, 5×5×5 k-mesh, further k-points of its own for the field's response): 20 s on 16 vCPUs (AMD EPYC)."]}}